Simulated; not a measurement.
{"material": "amorphous Si₅₄Al₄₆ oxynitride with 26% N", "family": "silicate glasses and oxynitrides", "design": {"base": "Al", "second": "Si", "second_percent": 54, "third": null, "third_percent": 0, "fourth": null, "fourth_percent": 0, "nitrogen": 26}, "nominal_atomic_percent": {"Al": 17.92, "N": 15.87, "O": 45.17, "Si": 21.04}, "method": "One cell of this glass, which learned potentials quenched from the melt and DFT then relaxed. One cell's values scatter about the glass's. Springs kept the hot anions from pairing. So fast a quench leaves more disorder than a real glass has, and the composition may really crystallise or unmix. VASP then calculated the cells in r²SCAN+rVV10 at one k-point, without spin. A cell counts as relaxed if no force is over 0.15 eV/Å. A learned potential proposes how the ions follow a strain or a field, and directions in which it slides are pinned. That can leave one cell's modulus a fifth too high. The moduli are Voigt's averages, an upper bound. Neighbours are counted within 1.32 times the cation's usual distance to its three nearest anions, and their means are over the cations. The mean bond length averages each kind of bond's median. The formation energy is from the elements' crystals and molecules, whose runs had their own cutoff and k-meshes, with no correction. The electrons' responses are plain r²SCAN's. The spectrum is of independent electrons on a finer mesh, with the empty bands raised by HSE06's shift. Tauc's line is fitted where α is 30,000 to 200,000 per cm, and no gap is given where it ends well below the cells' lowest transitions. The index is at 633 nm, from ε∞ in a finite field, with that spectrum's dispersion.", "check_against_measurements": {"summary": "Against measurements on dense films and bulk glasses of oxides and oxynitrides, this method's mean error, and its root-mean-square error in a change, were: density 1% low and 5% (45 cases); Young's modulus 18% low and 21% (29 cases); index 1% high and 3% (34 cases); dielectric constant κ 3% low and 37% (76 cases); Tauc gap 13% low and 23% (31 cases, and 1 with no value). Over amorphous materials of all sorts, they were 1% high and 2% for 50 bond lengths, and 1% high and 13% for 53 coordination numbers. No formation energy or thermal conductivity was compared.", "properties": {"density": {"bar": "met", "least_change_taken_as_resolved": "12%"}, "Young's modulus": {"bar": "missed, with an error in a change of 21% (23% among films), against a bar of 11% and 64% for predicting no change", "least_change_taken_as_resolved": "26%"}, "refractive index": {"bar": "missed, with an error in a change of 4.1% among films, against a bar of 3.5% and 19% for predicting no change", "least_change_taken_as_resolved": "7%"}, "dielectric constant κ": {"bar": "missed, with an error in a change of 37% (45% among films), against a bar of 15% and 90% for predicting no change", "least_change_taken_as_resolved": "57%"}, "Tauc gap": {"bar": "missed, with an error in a change of 23%, against a bar of 9% and 39% for predicting no change", "least_change_taken_as_resolved": "26%"}, "mean bond length": {"bar": "missed, with an error in a change of 2.7% among films, against a bar of 2% and 22% for predicting no change", "least_change_taken_as_resolved": "4%"}, "mean coordination number": {"bar": "missed, with an error in a change of 13% (15% among films), against a bar of 10% and 69% for predicting no change", "least_change_taken_as_resolved": "17%"}}}, "atoms_in_the_cell": {"Al": 18, "N": 16, "O": 45, "Si": 21}, "density_g_per_cm3": 3.002, "youngs_modulus_gpa": 177.06, "mean_coordination": 4.231, "mean_bond_length_angstrom": 1.754, "formation_energy_ev_per_atom": -2.523, "bulk_modulus_gpa": 121.24, "shear_modulus_gpa": 70.452, "failures": [], "structure_from_the_learned_potential": {"cubic_cell_side_angstrom": 10.385, "positions_angstrom": {"Al": [[8.516, 3.495, 0.439], [8.444, 9.783, 3.807], [8.286, 4.077, 3.376], [1.075, 2.204, 10.014], [8.496, 0.459, 9.111], [0.801, 9.174, 7.455], [8.053, 9.998, 6.616], [3.462, 0.517, 8.033], [9.003, 3.432, 8.088], [7.134, 7.417, 5.892], [3.638, 2.996, 6.147], [5.625, 6.902, 10.203], [5.781, 2.013, 8.5], [9.567, 8.291, 0.176], [9.735, 0.25, 1.523], [2.785, 5.39, 10.34], [5.793, 4.575, 1.733], [1.264, 4.253, 7.745]], "N": [[8.484, 9.792, 0.298], [6.552, 6.121, 1.147], [0.274, 1.747, 1.21], [6.037, 0.45, 1.245], [3.582, 1.505, 5.028], [6.084, 8.642, 9.963], [3.334, 9.671, 0.677], [9.34, 7.111, 1.507], [5.685, 7.048, 4.802], [9.886, 4.286, 1.431], [6.9, 3.472, 7.565], [7.141, 8.504, 2.54], [9.705, 2.937, 3.732], [6.943, 0.437, 8.127], [7.251, 3.247, 1.825], [1.791, 8.516, 8.896]], "O": [[8.199, 0.753, 2.599], [0.428, 5.49, 5.273], [2.099, 10.25, 6.707], [3.781, 1.83, 1.485], [0.798, 1.354, 5.136], [3.776, 6.957, 0.342], [2.252, 3.505, 0.026], [1.939, 3.293, 2.637], [9.555, 9.996, 7.746], [4.47, 8.125, 2.628], [4.516, 9.517, 7.743], [5.703, 5.825, 8.822], [8.663, 2.15, 9.551], [10.121, 9.573, 3.038], [2.183, 3.747, 6.455], [7.403, 3.817, 4.832], [4.157, 2.131, 7.586], [8.075, 5.814, 3.351], [6.042, 1.76, 5.814], [1.129, 5.758, 2.807], [9.83, 7.283, 9.21], [2.07, 5.671, 8.603], [5.139, 4.764, 3.323], [1.216, 6.225, 0.317], [1.074, 7.744, 4.487], [3.995, 4.533, 1.147], [0.519, 9.523, 0.531], [5.81, 3.323, 9.807], [8.055, 8.778, 5.19], [0.414, 3.049, 8.691], [8.392, 6.339, 6.254], [3.102, 5.935, 4.635], [8.136, 4.593, 9.459], [1.967, 0.755, 9.296], [0.539, 7.377, 7.066], [6.925, 8.467, 7.309], [5.743, 1.829, 3.387], [9.346, 2.639, 6.565], [8.675, 0.658, 5.168], [4.95, 4.28, 5.774], [10.044, 5.007, 7.61], [1.945, 8.085, 2.125], [4.604, 0.944, 9.495], [2.226, 9.946, 3.933], [5.521, 9.822, 4.416]], "Si": [[9.702, 2.011, 5.158], [3.036, 3.232, 1.464], [6.901, 9.403, 0.889], [5.69, 8.353, 3.652], [0.302, 3.026, 2.356], [5.149, 1.027, 4.644], [4.45, 0.601, 0.659], [5.998, 9.353, 8.356], [1.917, 9.674, 10.09], [6.565, 4.466, 8.913], [6.453, 3.358, 5.958], [1.208, 8.858, 3.347], [1.518, 6.168, 4.306], [3.413, 8.164, 1.441], [4.724, 5.595, 4.591], [2.188, 0.602, 5.179], [0.104, 5.868, 1.53], [6.83, 1.631, 2.227], [7.769, 6.798, 2.124], [9.931, 6.144, 6.466], [1.007, 6.991, 8.899]]}}, "structure_relaxed_by_dft": {"cubic_cell_side_angstrom": 10.376, "positions_angstrom": {"Al": [[8.511, 3.497, 0.441], [8.434, 9.768, 3.8], [8.279, 4.071, 3.371], [1.083, 2.192, 10.007], [8.5, 0.457, 9.103], [0.803, 9.168, 7.443], [8.043, 9.989, 6.609], [3.461, 0.531, 8.021], [9.005, 3.427, 8.087], [7.125, 7.41, 5.9], [3.633, 2.999, 6.138], [5.607, 6.899, 10.188], [5.778, 2.022, 8.5], [9.563, 8.285, 0.173], [9.733, 0.252, 1.527], [2.784, 5.384, 10.318], [5.789, 4.575, 1.73], [1.262, 4.241, 7.733]], "N": [[8.475, 9.784, 0.302], [6.548, 6.123, 1.141], [0.308, 1.738, 1.226], [6.031, 0.451, 1.254], [3.572, 1.511, 5.018], [6.071, 8.643, 9.957], [3.335, 9.662, 0.676], [9.339, 7.115, 1.52], [5.673, 7.048, 4.806], [9.884, 4.28, 1.427], [6.901, 3.476, 7.56], [7.131, 8.5, 2.544], [9.705, 2.947, 3.737], [6.943, 0.446, 8.125], [7.244, 3.252, 1.83], [1.79, 8.497, 8.882]], "O": [[8.194, 0.752, 2.596], [0.415, 5.484, 5.273], [2.101, 10.245, 6.698], [3.784, 1.835, 1.481], [0.782, 1.322, 5.115], [3.772, 6.949, 0.338], [2.25, 3.509, 0.026], [1.949, 3.305, 2.647], [9.551, 9.989, 7.743], [4.466, 8.104, 2.628], [4.51, 9.521, 7.73], [5.698, 5.827, 8.805], [8.666, 2.148, 9.559], [10.111, 9.563, 3.033], [2.168, 3.735, 6.431], [7.401, 3.789, 4.821], [4.157, 2.146, 7.579], [8.066, 5.803, 3.349], [6.037, 1.754, 5.817], [1.133, 5.757, 2.806], [9.806, 7.258, 9.207], [2.07, 5.659, 8.585], [5.13, 4.761, 3.319], [1.215, 6.216, 0.307], [1.073, 7.741, 4.489], [4.0, 4.536, 1.136], [0.513, 9.525, 0.513], [5.812, 3.331, 9.807], [8.048, 8.761, 5.184], [0.422, 3.039, 8.684], [8.362, 6.304, 6.256], [3.097, 5.922, 4.635], [8.142, 4.587, 9.448], [1.977, 0.749, 9.276], [0.512, 7.378, 7.058], [6.916, 8.472, 7.304], [5.734, 1.834, 3.391], [9.341, 2.637, 6.565], [8.656, 0.657, 5.16], [4.949, 4.275, 5.77], [10.035, 5.003, 7.616], [1.933, 8.075, 2.106], [4.608, 0.951, 9.485], [2.233, 9.936, 3.914], [5.507, 9.815, 4.411]], "Si": [[9.689, 2.009, 5.154], [3.039, 3.237, 1.465], [6.894, 9.396, 0.892], [5.684, 8.344, 3.654], [0.312, 3.027, 2.36], [5.139, 1.03, 4.646], [4.447, 0.601, 0.658], [5.991, 9.36, 8.355], [1.919, 9.657, 10.076], [6.569, 4.472, 8.905], [6.453, 3.351, 5.955], [1.208, 8.846, 3.338], [1.514, 6.161, 4.309], [3.411, 8.155, 1.441], [4.721, 5.595, 4.591], [2.185, 0.596, 5.167], [0.106, 5.864, 1.53], [6.822, 1.637, 2.232], [7.766, 6.793, 2.122], [9.907, 6.137, 6.467], [0.999, 6.975, 8.897]]}}, "run_times": ["melt and quench on the learned potential PET-MAD-S 1.6 (with VASP's single points, to correct its pressure), 6 runs (100 to 103 atoms): 3,263 to 7,128 s each on 4 vCPUs (AMD EPYC, Intel Xeon).", "r²SCAN+rVV10 relaxation in VASP, 6 runs (100 to 103 atoms): 221 to 487 s each on 16 vCPUs (AMD EPYC, Intel Xeon).", "r²SCAN response to a field in VASP, 4 runs (100 to 103 atoms): 627 to 1,031 s each on 16 vCPUs (AMD EPYC, Intel Xeon).", "r²SCAN+rVV10 force constants in VASP, 4 runs (100 to 103 atoms): 520 to 682 s each on 16 vCPUs (AMD EPYC, Intel Xeon).", "r²SCAN+rVV10 elastic constants in VASP, 6 runs (100 to 103 atoms): 631 to 1,048 s each on 16 vCPUs (AMD EPYC, Intel Xeon).", "HSE06 levels in VASP, 4 runs (100 to 103 atoms): 88 to 183 s each on 16 vCPUs (AMD EPYC, Intel Xeon).", "r²SCAN optical spectrum in VASP, 4 runs (100 to 103 atoms): 240 to 565 s each on 16 vCPUs (AMD EPYC, Intel Xeon)."]}